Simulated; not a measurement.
{"formula": "Y2TaRh4Ge3", "space_group": "P-4m2", "property": "orbital make-up of the electronic states", "method": {"name": "r²SCAN, with Löwdin's projections of the states", "program": "our DFT code", "known_error": "In our tests on 61 crystals, our DFT code and VASP agreed within 0.05 eV on a centre and 1 point on a share nine times in ten, but another choice of orbitals often changes a share by 10 to 60% of itself, and typically moves a centre by 0.1 eV, or by 0.3 for an early metal's d and 0.7 for a metal's p."}, "notes": ["Our DFT code projects the states on free atoms' orbitals, made orthogonal by Löwdin's method, and our own script averages over energy, so counts and shares are approximate.", "A shell's centre is the mean energy of the middle 80% of its filled states, over all its element's atoms, and its marks are the means around their 10% and 90% points. Its count includes its share of the bonds, so a formally empty shell has one too.", "Energies are from the Fermi level, and states are counted down to −12 eV, or −17 for Y 4d, Ta 5d, Ge 4s and Ge 4p. A shell may have gaps between its marks, so its centre is a mean and needn't be a level. Weight in a distant band can pull a mark far out, and the centre too.", "Densities of states are of both spins, and are converged to about 5%, except beside narrow peaks and in dips. Those at the Fermi level are averaged over about 0.1 eV, so beside a steep edge they take in its tail.", "The rest of the states lies in shells that aren't named, such as most elements' outer s, or in no orbital, as between the atoms. Most metals' empty p shells aren't projected on, so their neighbours' counts and shares take in part of that weight.", "The d shell of Y is wide enough to take in part of the neighbours' states, so its weight in the filled states and at the Fermi level can be too high.", "These states are calculated without spin–orbit coupling, which would split Ta 5d."], "structure": {"cell": {"a": 4.1, "c": 10.649}, "sites": [["Y", "2g", 0, 0.5, 0.2635], ["Ta", "1a", 0, 0, 0], ["Rh", "1c", 0.5, 0.5, 0.5], ["Rh", "1d", 0, 0, 0.5], ["Rh", "2g", 0, 0.5, 0.8584], ["Ge", "1b", 0.5, 0.5, 0], ["Ge", "2g", 0, 0.5, 0.6285]], "relaxed_in": "r²SCAN", "starting_structure": "a calculated one from the Alexandria database"}, "values": {"filled_shells": {"Y 4d": {"electrons_per_atom": 1.9, "centre_eV": -2.57, "lower_mark_eV": -7.1, "upper_mark_eV": -0.3}, "Ta 5d": {"electrons_per_atom": 3.9, "centre_eV": -2.86, "lower_mark_eV": -5.6, "upper_mark_eV": -0.4}, "Rh 4d": {"electrons_per_atom": 8.3, "centre_eV": -3.11, "lower_mark_eV": -4.9, "upper_mark_eV": -1.4}, "Ge 4s": {"electrons_per_atom": 1.3, "centre_eV": -9.56, "lower_mark_eV": -10.4, "upper_mark_eV": -5.3}, "Ge 4p": {"electrons_per_atom": 2.9, "centre_eV": -3.7, "lower_mark_eV": -5.5, "upper_mark_eV": -0.8}}, "states_at_the_fermi_level_per_eV_per_atom": 0.51, "mean_states_per_eV_per_atom_in_ranges_from_the_fermi_level": {"−1.5 to 0 eV": 0.56, "−0.3 to 0 eV": 0.48, "0 to 0.3 eV": 0.7, "0 to 1.5 eV": 0.53}, "shares_at_the_fermi_level_percent": {"Rh 4d": 27, "Y 4d": 23, "Ta 5d": 21, "Ge 4p": 18, "Ge 4s": 3, "the rest": 9}, "states_at_the_fermi_level_per_eV_per_atom_of_its_element": {"Y 4d": 0.58, "Ta 5d": 1.05, "Rh 4d": 0.34, "Ge 4s": 0.043, "Ge 4p": 0.31}}, "ground_state": {"method": "r²SCAN", "program": "our DFT code", "energy_above_hull_meV_per_atom": 41, "magnetic_order": "none"}, "notes_on_the_results": {"notes": ["Within 1.5 eV of the Fermi level the density of states, per eV and atom and averaged over about 0.1 eV, is highest (0.79) at +0.20 eV. Within 1.5 eV of the Fermi level it is lowest (0.35) at +0.70 eV."]}, "run_times": {"this_property": ["Our DFT code, r²SCAN single point with density of states (10 atoms, 324 k-points, 1,792-point k-mesh for the density of states): 33 s on 16 vCPUs (AMD EPYC)."]}}